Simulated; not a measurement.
{"formula": "HgIn2S4", "space_group": "Fd-3m", "property": "an insulator's quasiparticle gap, with spin–orbit coupling", "method": {"name": "G₀W₀ with spin–orbit coupling, starting from the crystal as relaxed in r²SCAN", "program": "dft", "run_in": "G₀W₀ with spin–orbit coupling", "as_run": ["G₀W₀ from r²SCAN, by the DFT code, on the structure that r²SCAN relaxed in the DFT code, with the screening's full dependence on frequency and without phonons. Each band edge is then moved as spin–orbit coupling moves it in r²SCAN."], "by_quantity": ["band gap, least direct gap: G₀W₀ from r²SCAN, plus r²SCAN's shift by spin–orbit coupling"], "in_general": "One step of many-body perturbation theory corrects the band edges, usually r²SCAN's. With elements beyond Ni, each then moves as spin–orbit coupling moves it in r²SCAN. Excitons and phonons are left out. On 23 heavy-atom crystals it missed measured gaps by 0.2 eV on average and 0.9 at worst, mostly too wide. Beyond those, CsF's was 0.8 too narrow. Copper's filled d levels make gaps about 1 eV too narrow, probably partly because our basis is incomplete. The DFT code calculates the quasiparticle levels, and r²SCAN's with and without the coupling. Our own scripts extrapolate the first in plane waves and k-points, interpolate them onto the crystal's denser bands, and add the coupling's effect.", "caveats": ["No parameter was fitted to measurement, but r²SCAN is G₀W₀'s usual start here because it came nearest to measured gaps in tests, which may have included this crystal."]}, "notes": ["G₀W₀ from r²SCAN, by the DFT code, on the structure that r²SCAN relaxed in the DFT code, with the screening's full dependence on frequency and without phonons. Each band edge is then moved as spin–orbit coupling moves it in r²SCAN."], "caution": "Some of these results are doubtful; see the notes after them.", "values": {"band_gap_by_G₀W₀_plus_r²SCAN's_shift_by_spin–orbit_coupling_in_eV": 1.49, "least_direct_gap_by_G₀W₀_plus_r²SCAN's_shift_by_spin–orbit_coupling_in_eV": 1.71, "excess_of_the_least_direct_gap_over_the_band_gap_by_G₀W₀_plus_r²SCAN's_shift_by_spin–orbit_coupling_in_eV": 0.23}, "structure": {"origin_choice": 2, "cell": {"a": 10.943}, "sites": [["Hg", "8a", 0.125, 0.125, 0.125], ["In", "16d", 0.5, 0.5, 0.5], ["S", "32e", 0.2601, 0.2601, 0.2601]], "relaxed_in": "r²SCAN", "starting_structure": "a measured one from the Crystallography Open Database"}, "notes_on_the_results": {"notes": ["Band gap in G₀W₀, with spin–orbit coupling: 1.49 eV, indirect, from a point near k = (0.54, 0.54, 0) to Γ. The least direct gap is 1.71 eV, at Γ. Here k is in the reciprocal axes of the conventional cell. Without the coupling the band gap is 1.49 eV. The steps and the error that follow are of that gap.", "In r²SCAN, G₀W₀'s two edge states lie 0.93 eV apart. With bare exact exchange in place of r²SCAN's exchange and correlation they would lie 6.8 eV apart, so screening takes back 5.3 eV. The quasiparticles' weights Z are 0.75 at the top and 0.79 at the bottom.", "Convergence: 64 k-points, with the screening and the empty bands cut off at 100 eV, give an unconverged 1.43 eV. Extrapolating the mesh, from 27 and 64 points, changes that by +0.03 eV. Extrapolating the basis, by runs with harder PAW files and cutoffs of up to 260 eV on a coarser mesh, and by a remainder that is fitted to higher cutoffs in small cells, changes it by +0.03 eV. An edge lies between the mesh's points, where the correction is interpolated. The numerical error is about ±0.06 eV, mostly from the basis."], "on_the_method": {"caveats": ["An edge lies between the mesh's points, where the correction is interpolated. The numerical error is about ±0.06 eV, mostly from the basis."], "uncertainty_of_the_calculation": {"band gap": "0.06 eV"}}}, "run_times": {"this_calculation": ["G₀W₀@r²SCAN quasiparticle energies with their ground state, 5 runs (14 atoms): from 14 s (1 k-point, 814 bands, 100 eV screening cutoff) to 46 s (3×3×3 k-mesh, 814 bands, 100 eV screening cutoff) on 4 vCPUs (Intel Xeon), summing to 2.6 min.", "G₀W₀@r²SCAN quasiparticle energies with their ground state, 2 runs (14 atoms): 27 s (1 k-point, 3,205 bands, 260 eV screening cutoff) and 31 s (4×4×4 k-mesh, 814 bands, 100 eV screening cutoff) on 16 vCPUs (Intel Xeon).", "r²SCAN single point with band energies, 3 runs (14 atoms, 4×4×4 k-mesh): from 12 s (bands at 4 k-points) to 12 s (bands at 2 k-points) on 4 vCPUs (Intel Xeon), summing to 36 s.", "r²SCAN+SOC single point with band energies (14 atoms, 4×4×4 k-mesh, with a search for the band edges over many further k-points): 11 s on 16 vCPUs (AMD EPYC).", "Together these used 31 vCPU-minutes."]}}